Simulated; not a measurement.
{"formula": "Rh2WO6", "space_group": "P4_2/mnm", "property": "phonon spectrum", "method": {"name": "harmonic phonons by finite displacements in r²SCAN", "program": "Our DFT code for the forces and phonopy 4.13 for the dynamical matrices, with our own scripts for the force constants, their interpolation and the sums", "known_error": "In our tests of r²SCAN, 11 of 136 crystals with a measured structure had an imaginary mode, and in 7 crystals whose lowest mode was at 20i to 73i cm⁻¹, VASP's lay within 9 cm⁻¹ of it. Those tests had phonopy's usual interpolation, and not this one, which hasn't been tested against measurement. It's least sure for the softest sound waves, which it can make too stiff or too soft, above all in layers, chains or molecules."}, "notes": ["The force constants are from frozen waves at 8 distinct wavevectors, on a superlattice that is at least 13 Å across.", "The electrons are smeared by 0.15 eV, which weakens any anomaly that comes from the Fermi surface.", "The zone's boundary is listed only where a wave doubles the cell.", "In a metal an imaginary mode can depend on the functional: in our test on a compound without moments, one of about 70i cm⁻¹ in r²SCAN was a real 75 in PBEsol.", "The k-points can move a metal's low modes far: in our tests a denser mesh raised one by half in one metal, and made a large imaginary one real in another.", "A negative frequency is an imaginary one.", "The values leave out spin–orbit coupling."], "caution": "Some of these results are doubtful; see the notes after them.", "values": {"has_imaginary_modes": true, "most_imaginary_frequency_cm-1": -74, "most_imaginary_at": "X", "highest_frequency_cm-1": 826, "optical_frequencies_at_gamma_cm-1": [93, 93, 128, 135, 171, 180, 180, 190, 208, 208, 258, 261, 261, 268, 268, 273, 277, 292, 316, 316, 322, 322, 322, 359, 359, 400, 411, 460, 460, 463, 463, 466, 471, 555, 555, 559, 561, 561, 561, 576, 608, 649, 649, 679, 693, 693, 696, 727, 754, 815, 826], "frequencies_at_zone_boundary_cm-1": {"X": [-74, -74, 127, 127, 142, 142, 148, 148, 179, 179, 210, 210, 215, 215, 260, 260, 275, 275, 294, 294, 296, 296, 302, 302, 350, 350, 365, 365, 400, 400, 438, 438, 474, 474, 500, 500, 533, 533, 554, 554, 584, 584, 633, 633, 637, 637, 649, 649, 715, 715, 747, 747, 793, 793], "R": [-42, -42, 137, 137, 143, 143, 147, 147, 197, 197, 205, 205, 216, 216, 243, 243, 247, 247, 284, 284, 290, 290, 318, 318, 348, 348, 360, 360, 398, 398, 451, 451, 478, 478, 496, 496, 536, 536, 558, 558, 586, 586, 626, 626, 650, 650, 653, 653, 699, 699, 752, 752, 793, 793], "Z": [60, 60, 64, 64, 112, 112, 182, 182, 184, 184, 193, 193, 208, 208, 259, 259, 268, 268, 269, 269, 307, 307, 313, 313, 341, 341, 354, 354, 405, 405, 454, 454, 469, 469, 490, 490, 561, 561, 573, 573, 582, 582, 591, 591, 606, 606, 686, 686, 708, 708, 745, 745, 820, 820], "M": [95, 95, 113, 113, 124, 124, 168, 168, 172, 172, 175, 175, 232, 232, 239, 239, 276, 276, 279, 279, 286, 286, 337, 337, 344, 344, 351, 351, 370, 370, 460, 460, 467, 467, 482, 482, 555, 555, 558, 558, 564, 564, 584, 584, 651, 651, 699, 699, 711, 711, 736, 736, 813, 813], "A": [107, 107, 110, 110, 136, 136, 140, 140, 191, 191, 208, 208, 220, 220, 241, 241, 246, 246, 264, 264, 300, 300, 316, 316, 334, 334, 360, 360, 392, 392, 456, 456, 474, 474, 488, 488, 559, 559, 565, 565, 579, 579, 587, 587, 605, 605, 705, 705, 713, 713, 742, 742, 813, 813]}, "dispersion_cm-1": {"(ζ, 0, 0)": {"ζ = 0": [0, 0, 0, 93, 93, 128, 135, 171, 180, 180, 190, 207, 207, 258, 261, 261, 268, 268, 273, 277, 292, 316, 316, 322, 322, 322, 359, 359, 400, 411, 460, 460, 463, 463, 466, 471, 555, 555, 559, 561, 561, 561, 576, 608, 649, 649, 679, 693, 693, 696, 727, 754, 815, 826], "ζ = 1/4*": [13, 63, 94, 105, 108, 114, 117, 160, 170, 198, 201, 202, 219, 250, 259, 260, 262, 266, 282, 283, 296, 308, 311, 332, 338, 341, 346, 368, 398, 406, 449, 449, 471, 477, 477, 483, 541, 548, 555, 577, 577, 582, 583, 613, 655, 656, 661, 664, 685, 702, 740, 752, 809, 810], "ζ = 5/12*": [-80, -44, 108, 136, 137, 138, 144, 152, 171, 185, 205, 207, 214, 230, 259, 259, 273, 274, 290, 292, 292, 302, 303, 313, 348, 349, 357, 369, 400, 402, 439, 439, 473, 475, 495, 499, 533, 536, 552, 561, 583, 585, 617, 640, 641, 645, 646, 652, 698, 723, 746, 749, 792, 798], "ζ = 1/2": [-74, -74, 127, 127, 142, 142, 148, 148, 179, 179, 210, 210, 215, 215, 260, 260, 275, 275, 294, 294, 296, 296, 302, 302, 350, 350, 365, 365, 400, 400, 438, 438, 474, 474, 500, 500, 533, 533, 554, 554, 584, 584, 633, 633, 637, 637, 649, 649, 715, 715, 747, 747, 793, 793]}, "(ζ, ζ, 0)": {"ζ = 0": [0, 0, 0, 93, 93, 128, 135, 171, 180, 180, 190, 207, 207, 258, 261, 261, 268, 268, 273, 277, 292, 316, 316, 322, 322, 322, 359, 359, 400, 411, 460, 460, 463, 463, 466, 471, 555, 555, 559, 561, 561, 561, 576, 608, 649, 649, 679, 693, 693, 696, 727, 754, 815, 826], "ζ = 1/4": [-66, 56, 89, 107, 139, 144, 155, 164, 172, 173, 196, 203, 214, 225, 233, 267, 279, 279, 280, 287, 296, 308, 318, 324, 324, 343, 348, 379, 386, 400, 440, 460, 464, 472, 476, 500, 538, 551, 555, 557, 561, 585, 587, 638, 641, 650, 655, 676, 696, 733, 736, 749, 793, 815], "ζ = 1/2": [95, 95, 113, 113, 124, 124, 168, 168, 172, 172, 175, 175, 232, 232, 239, 239, 276, 276, 279, 279, 286, 286, 337, 337, 344, 344, 351, 351, 370, 370, 460, 460, 467, 467, 482, 482, 555, 555, 558, 558, 564, 564, 584, 584, 651, 651, 699, 699, 711, 711, 736, 736, 813, 813]}, "(0, 0, ζ)": {"ζ = 0": [0, 0, 0, 93, 93, 128, 135, 171, 180, 180, 190, 207, 207, 258, 261, 261, 268, 268, 273, 277, 292, 316, 316, 322, 322, 322, 359, 359, 400, 411, 460, 460, 463, 463, 466, 471, 555, 555, 559, 561, 561, 561, 576, 608, 649, 649, 679, 693, 693, 696, 727, 754, 815, 826], "ζ = 1/4*": [32, 32, 63, 85, 85, 134, 145, 180, 180, 190, 199, 201, 201, 227, 262, 264, 264, 269, 269, 279, 297, 310, 310, 320, 332, 332, 358, 358, 402, 409, 456, 456, 467, 467, 477, 484, 561, 561, 565, 565, 566, 567, 575, 606, 631, 631, 681, 693, 702, 702, 732, 752, 817, 824], "ζ = 1/2": [60, 60, 64, 64, 112, 112, 182, 182, 184, 184, 193, 193, 208, 208, 259, 259, 268, 268, 269, 269, 307, 307, 313, 313, 341, 341, 354, 354, 405, 405, 454, 454, 469, 469, 490, 490, 561, 561, 573, 573, 582, 582, 591, 591, 606, 606, 686, 686, 708, 708, 745, 745, 820, 820]}}, "density_of_states": {"bin_width_cm-1": 50, "percent_of_modes": [1, 3, 7, 8, 7, 12, 9, 6, 2, 10, 3, 10, 5, 6, 4, 3, 3], "percent_imaginary": 1.1}, "mean_frequency_cm-1": null, "zero_point_energy_meV_per_atom": null, "vibrational_entropy_J_per_K_mol_atoms": null, "isochoric_heat_capacity_J_per_K_mol_atoms": null}, "structure": {"cell": {"a": 4.619, "c": 9.093}, "sites": [["Rh", "4e", 0, 0, 0.3318], ["W", "2a", 0, 0, 0], ["O", "4f", 0.2999, 0.2999, 0], ["O", "8j", 0.3041, 0.3041, 0.344]], "relaxed_in": "r²SCAN", "starting_structure": "a calculated one from the Materials Cloud three-dimensional crystals database, as copied in the data set Massive Atomic Diversity"}, "ground_state": {"method": "r²SCAN", "program": "our DFT code", "energy_above_hull_meV_per_atom": 0, "magnetic_order": "none"}, "notes_on_the_results": {"notes": ["For the interpolation, each force constant is shared among its pair's periodic images, with weights that fall as the seventh power of their distance, and the shares are then adjusted to meet Born and Huang's conditions of rotational invariance and zero stress. That leaves the modes at the superlattice's own wavevectors as they were calculated.", "The imaginary modes weren't calculated again with more k-points, although too few can make one where the bands are steep.", "There are imaginary modes at 4 of the 8 wavevectors that were calculated. The lowest calculated mode is 74i cm⁻¹ at X. It has 44% of its kinetic energy on W, 34% on Rh and 22% on O. O moves furthest. So the crystal, as calculated, would distort at 0 K, unless zero-point motion prevents it. Heat can make such a structure stable, which harmonic phonons can't show.", "The sums over the modes don't count as values, since they need every mode to be real. With every imaginary mode, which is 1.1% of all, taken as a real one of the same size, the sums over the zone give a mean frequency of 401 cm⁻¹, a zero-point energy of 74.6 meV per atom, and at 298 K an entropy of 17.0 and a heat capacity of 18.0 J/(K·mol of atoms). The lowest gap in the spectrum runs from 411 to 438 cm⁻¹.", "It's calculated as a metal, without LO–TO splitting, so if the real crystal has a gap, the top of each band of modes may be too low.", "The dispersion's lines are in the reciprocal axes of the conventional cell, and run from Γ up to the wave that doubles the primitive cell. A point with * is interpolated, which is least sure for the lowest branches, and can make a real mode imaginary, or an imaginary one real. A mode with * that lies below the lowest calculated one may be the interpolation's own error.", "The remaining notes are on the crystal's structure and ground state.", "The ground state's bands, in r²SCAN, touch or overlap only slightly, and that functional can close a real gap."]}, "run_times": {"this_property": ["Our DFT code, r²SCAN single point, 60 runs: from 12 s (18 atoms, 512 k-points) to 3.6 min (72 atoms, 128 k-points) on 16 vCPUs (AMD EPYC), summing to 1.8 h.", "phonopy, phonon spectrum and thermal properties from given force constants (18 atoms): 2 s on 4 vCPUs (AMD EPYC).", "phonopy, phonon spectrum and thermal properties from given force constants (18 atoms): 3 s on 1 vCPU (Intel Xeon).", "phonopy, phonon density of states from given force constants (18 atoms): 1 s on 1 vCPU (Intel Xeon).", "phonopy, phonon dispersion from given force constants (18 atoms): 1 s on 1 vCPU (Intel Xeon).", "Together these used 29 vCPU-hours."]}}